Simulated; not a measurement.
{"formula": "Na2ZrI6", "space_group": "R-3", "property": "Bader charges", "method": {"name": "r²SCAN+rVV10, with Bader's analysis of the density", "program": "our DFT code", "known_error": "In our tests on over 100 crystals, our DFT code's and VASP's mean charges of an element differed by 0.01 e in the median, and by about 0.3 e at most, in perchlorates, where our DFT code's match a calculation with all the electrons."}, "notes": ["A Bader charge is not an oxidation state: in a salt it's usually smaller, and in an alloy it also counts how the atoms share the space.", "Our own script averages the atoms' charges, and gives any maximum of the density on a bond between two like atoms of a non-metal or metalloid to those atoms.", "The values leave out spin–orbit coupling.", "The remaining notes are on the crystal's structure and ground state.", "The gap of a halide in r²SCAN+rVV10 is typically 25 to 35% too narrow, by our tests.", "With spin–orbit coupling a gap in r²SCAN+rVV10 is usually too narrow, so it needn't be nearer the real one than the gap without."], "caution": "The crystal's structure or ground state is in some doubt; see the notes after the results.", "structure": {"cell": {"a": 7.599, "c": 20.29}, "sites": [["Na", "6c", 0, 0, 0.3282], ["Zr", "3a", 0, 0, 0], ["I", "18f", 0.011, 0.3107, 0.0842]], "relaxed_in": "r²SCAN+rVV10", "starting_structure": "a calculated one, made by putting other elements into a structure from the Materials Project or the Crystallography Open Database and relaxing it with the learned potential PET-OMat"}, "values": {"mean_charges_e": {"Na": 0.86, "Zr": 2.06, "I": -0.63}, "mean_basin_volumes_Å3": {"Na": 9.9, "Zr": 14.3, "I": 50.4}}, "ground_state": {"method": "r²SCAN+rVV10", "program": "our DFT code", "energy_above_hull_meV_per_atom": 0, "magnetic_order": "none"}, "notes_on_the_results": {"notes": ["The remaining notes are on the crystal's structure and ground state.", "Learned potentials relaxed some other structures of this formula and put them higher, and DFT didn't calculate them, so one may still be lower."]}, "run_times": {"this_property": ["Our DFT code, r²SCAN+rVV10 single point with Bader charges (9 atoms, 5×5×5 k-mesh): 40 s on 4 vCPUs (Intel Xeon)."]}}